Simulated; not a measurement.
{"material": "amorphous SiO₂/largely crystalline HfO₂ with an oxide layer of 75% Be and 25% Ge", "family": "dipole layers between amorphous silica and largely crystalline hafnia", "design": {"dopant": "Be", "codopant": "Ge", "share": 25}, "added_cations_1e14_per_cm2": {"Be": 5.44, "Ge": 1.81}, "method": "Learned potentials made this structure. NEP89 quenched the two films, and PET-MAD relaxed them, and then, with every mass set to 25 u, melted the middle of the stack at 5000 K, held it at 3200 K for 4.5 ps, cooled it to 1400 K in 9 ps and then to 100 K, and relaxed it. r²SCAN at 500 eV (PAW, Γ point, dipole correction) then relaxed it for up to 12 steps, towards 0.12 eV/Å. Atoms tagged 0 stayed where the potentials put them, and those tagged 2 moved as one body. The undoped stacks' and crystalline oxides' values were calculated beforehand in the DFT code, with the same PAW files. A threshold shift is the vacuum step of a blank, which is the same stack with a layer of HfO₂, less this stack's.", "check_against_measurements": "This method missed its check: for six elements, differences between mean shifts were 0.32 V off, where 0.25 was allowed and predicting no change gives 0.44. That supports a large change's direction, and not its size. The other quantities are unchecked. No measured shift was compared for Be. No measured shift was compared for Ge.", "limits": "There is no silicon channel, gate metal or fixed charge, and the layer was put at the interface by hand. The potentials have no explicit long-range electrostatics. PET-MAD's energies favour large dipoles more than r²SCAN's do, so it probably exaggerates differences between layers. The slab's free faces can set its gap. The melt's height is fixed by an assumed volume for each oxide, which the added thickness mostly repeats.", "note": "This is one small glass. Its step scatters from glass to glass by 0.6 to 1.2 V, depending on the layer, so only the mean of many is a prediction. A state's shares are as the DFT code divides it among the atoms, and another division would give other shares.", "zero_of_the_shifts": "The blank only adds HfO₂ to HfO₂, which should shift nothing, yet its vacuum step lies 0.26 ± 0.05 V from that of the stack with no layer, for an unknown cause. So the zero of these shifts is unsure by about that much, and those from the blank were mostly more negative than the measured ones.", "threshold_shift_of_all_cells_V": {"mean": 0.095, "standard_error": 0.079, "cells": 124, "mean_from_the_stack_with_no_layer": 0.355}, "r2SCAN": {"vacuum_step_hafnia_less_silica_eV": -1.494, "slab_gap_eV": 3.771, "highest_filled_state_shares": {"O": 0.95, "Si": 0.04, "Hf": 0.0, "Ge": 0.0, "Be": 0.0}, "lowest_empty_state_shares": {"O": 0.47, "Si": 0.0, "Hf": 0.39, "Ge": 0.11, "Be": 0.03}, "threshold_shift_V": -0.434, "largest_force_left_eV_per_angstrom": 0.111, "dopants": {"Be": {"effective_coordination_number": 3.43, "oxygen_bond_angstrom": 1.603, "share_of_its_oxygens_on_Si": 0.24, "share_of_its_oxygens_on_Hf": 0.88}, "Ge": {"effective_coordination_number": 4.32, "oxygen_bond_angstrom": 1.786, "share_of_its_oxygens_on_Si": 0.33, "share_of_its_oxygens_on_Hf": 0.67}}, "Si_O_Si_bridges": 44, "oxygens_on_one_Si": 9, "O_O_bonds": 0}, "structure_from_the_learned_potentials": {"cell_angstrom": [10.5, 10.5, 28.0], "elements": "O O O O Si O O Si Si Si O O Si O O O O Si Si O O O O O Si Si O Si O O O O O Si Si Si O Si Si Si Si O O O O O O Si O O O O O O O O O O Si Si Si O O Si O O Si O O O Si O O O O O Hf O O Hf O O O O Hf O O O O O O O Hf O Hf O Hf O O Hf O O Hf Hf Hf Hf O Hf Hf O O Hf O O Hf O O O O O O Hf Hf O Hf O O O O O Hf Hf Hf O O Hf O Hf O O Hf O O O O Ge O Be O Be O O Be Be O O Be O O Ge O Be", "tags": "101101000001100010010001011001010111111110001101100101011110111010010001211112222122122111112211122211121112211212122121211121121212222212211222111111111111111111", "positions_angstrom": [[1.814, 6.138, 10.843], [8.428, 9.501, 7.517], [1.285, 2.351, 9.7], [3.438, 4.829, 12.384], [6.46, 1.243, 6.04], [9.144, 9.167, 12.159], [7.334, 5.438, 5.757], [0.918, 10.482, 6.554], [5.293, 10.36, 8.285], [8.407, 6.592, 6.216], [3.147, 2.494, 6.123], [8.993, 4.974, 12.797], [7.889, 8.574, 11.323], [2.041, 4.934, 6.093], [6.105, 4.55, 8.007], [6.341, 0.931, 7.633], [5.198, 0.143, 9.862], [0.314, 2.493, 8.367], [7.405, 8.448, 8.212], [1.644, 10.214, 10.16], [0.814, 1.424, 7.277], [8.409, 8.034, 5.385], [5.873, 8.886, 7.824], [4.826, 5.308, 10.231], [0.693, 5.272, 6.961], [4.376, 8.33, 13.533], [3.24, 1.16, 14.588], [3.574, 0.929, 6.168], [9.287, 2.164, 8.76], [5.301, 2.769, 9.923], [3.861, 0.274, 7.644], [6.642, 9.392, 11.924], [2.281, 0.068, 5.656], [0.418, 9.512, 9.311], [1.907, 5.32, 12.236], [9.7, 4.358, 11.455], [5.602, 1.197, 12.261], [0.653, 6.445, 9.728], [9.071, 1.477, 10.239], [6.381, 10.486, 13.061], [2.698, 0.35, 13.282], [7.872, 6.982, 7.708], [10.147, 10.115, 5.606], [5.003, 0.852, 5.37], [3.553, 9.54, 12.834], [0.181, 7.98, 9.822], [0.218, 3.897, 7.626], [5.9, 1.4, 10.627], [1.218, 10.266, 13.492], [9.927, 5.966, 6.19], [1.153, 6.205, 8.189], [7.715, 6.976, 11.476], [7.592, 0.254, 5.38], [1.447, 6.09, 13.557], [3.555, 4.084, 8.134], [7.499, 1.152, 10.512], [4.674, 7.2, 12.365], [2.479, 1.417, 12.009], [1.376, 1.158, 10.839], [6.264, 4.364, 6.375], [4.773, 5.625, 11.845], [9.648, 10.441, 9.624], [9.986, 5.411, 10.249], [4.898, 4.13, 9.048], [10.351, 1.182, 11.528], [6.743, 2.852, 5.926], [3.355, 4.049, 6.508], [8.959, 3.055, 11.017], [0.94, 9.397, 7.758], [4.732, 4.597, 5.82], [8.635, 9.6, 5.907], [7.67, 8.671, 9.751], [4.391, 9.53, 20.814], [8.452, 0.886, 18.961], [10.262, 6.732, 16.017], [5.81, 4.399, 18.839], [10.19, 2.472, 16.046], [7.16, 0.784, 22.574], [1.862, 9.528, 20.608], [0.62, 2.53, 22.196], [7.16, 7.786, 22.586], [2.914, 3.98, 18.938], [7.159, 4.279, 22.58], [4.716, 4.284, 22.623], [9.813, 0.061, 13.418], [4.716, 7.778, 22.625], [4.395, 2.532, 20.809], [0.014, 4.348, 16.745], [8.169, 7.828, 19.019], [8.228, 2.118, 16.435], [5.1, 6.179, 17.131], [3.852, 7.669, 14.875], [5.865, 2.531, 22.203], [9.638, 9.53, 20.817], [4.224, 4.404, 17.457], [10.435, 10.056, 17.828], [7.029, 2.676, 18.416], [4.718, 0.783, 22.625], [7.111, 6.039, 20.625], [5.863, 9.53, 22.206], [5.625, 8.115, 18.615], [1.379, 3.417, 14.778], [4.488, 1.094, 17.002], [0.614, 6.031, 22.199], [6.995, 9.515, 18.524], [1.234, 8.723, 18.667], [0.279, 7.078, 18.65], [3.277, 7.78, 21.094], [5.859, 6.031, 22.206], [8.465, 4.281, 18.884], [5.983, 0.827, 15.651], [8.524, 7.782, 21.107], [7.923, 6.312, 17.021], [7.109, 9.532, 20.621], [6.577, 6.356, 18.579], [4.394, 6.033, 20.806], [9.972, 4.284, 22.627], [5.501, 2.916, 16.959], [1.913, 7.784, 22.572], [4.614, 9.593, 16.665], [9.64, 6.034, 20.813], [9.616, 5.73, 17.917], [3.735, 7.795, 16.95], [3.084, 0.969, 18.837], [3.28, 4.282, 21.091], [9.812, 9.482, 15.209], [5.656, 9.36, 14.115], [1.866, 2.533, 20.608], [3.051, 7.87, 18.897], [1.913, 4.278, 22.565], [1.226, 5.477, 15.427], [3.282, 0.781, 21.091], [8.528, 4.283, 21.106], [9.973, 0.782, 22.626], [9.642, 2.534, 20.813], [0.618, 9.528, 22.198], [0.334, 2.149, 18.232], [8.53, 0.782, 21.103], [1.913, 0.779, 22.562], [2.74, 5.724, 16.587], [8.623, 7.874, 15.671], [1.864, 6.037, 20.612], [9.971, 7.779, 22.63], [7.115, 2.536, 20.619], [7.658, 7.016, 14.239], [2.049, 2.404, 18.646], [2.919, 2.595, 16.832], [7.374, 1.308, 15.341], [9.918, 2.134, 14.021], [0.635, 9.95, 16.297], [7.247, 9.141, 16.497], [6.101, 5.037, 12.613], [9.917, 0.841, 18.431], [5.901, 9.742, 15.706], [7.687, 0.58, 13.883], [1.862, 8.841, 16.749], [2.227, 1.99, 15.449], [1.007, 1.011, 15.943], [5.93, 0.867, 18.456], [7.561, 5.974, 12.859], [0.754, 4.02, 12.174], [0.557, 3.045, 13.497]]}, "structure_after_r2SCAN": {"cell_angstrom": [10.5, 10.5, 28.0], "elements": "O O O O Si O O Si Si Si O O Si O O O O Si Si O O O O O Si Si O Si O O O O O Si Si Si O Si Si Si Si O O O O O O Si O O O O O O O O O O Si Si Si O O Si O O Si O O O Si O O O O O Hf O O Hf O O O O Hf O O O O O O O Hf O Hf O Hf O O Hf O O Hf Hf Hf Hf O Hf Hf O O Hf O O Hf O O O O O O Hf Hf O Hf O O O O O Hf Hf Hf O O Hf O Hf O O Hf O O O O Ge O Be O Be O O Be Be O O Be O O Ge O Be", "tags": "101101000001100010010001011001010111111110001101100101011110111010010001211112222122122111112211122211121112211212122121211121121212222212211222111111111111111111", "positions_angstrom": [[1.729, 6.091, 10.804], [8.428, 9.501, 7.517], [1.278, 2.371, 9.699], [3.275, 4.738, 12.35], [6.46, 1.243, 6.04], [8.973, 9.101, 12.126], [7.334, 5.438, 5.757], [0.918, 10.482, 6.554], [5.293, 10.36, 8.285], [8.407, 6.592, 6.216], [3.147, 2.494, 6.123], [8.852, 4.996, 12.716], [7.73, 8.508, 11.295], [2.041, 4.934, 6.093], [6.105, 4.55, 8.007], [6.341, 0.931, 7.633], [5.16, 0.139, 9.851], [0.314, 2.493, 8.367], [7.405, 8.448, 8.212], [1.591, 10.232, 10.168], [0.814, 1.424, 7.277], [8.409, 8.034, 5.385], [5.873, 8.886, 7.824], [4.74, 5.286, 10.222], [0.693, 5.272, 6.961], [4.112, 8.25, 13.451], [2.903, 1.048, 14.636], [3.574, 0.929, 6.168], [9.287, 2.164, 8.76], [5.298, 2.77, 9.922], [3.861, 0.274, 7.644], [6.452, 9.298, 11.859], [2.281, 0.068, 5.656], [0.383, 9.523, 9.299], [1.752, 5.251, 12.18], [9.55, 4.391, 11.351], [5.468, 1.142, 12.227], [0.59, 6.459, 9.696], [9.008, 1.479, 10.216], [6.158, 10.369, 13.002], [2.469, 0.279, 13.244], [7.872, 6.982, 7.708], [10.147, 10.115, 5.606], [5.003, 0.852, 5.37], [3.356, 9.514, 12.76], [0.147, 7.994, 9.811], [0.218, 3.897, 7.626], [5.854, 1.389, 10.623], [0.992, 10.194, 13.382], [9.927, 5.966, 6.19], [1.153, 6.205, 8.189], [7.501, 6.907, 11.364], [7.592, 0.254, 5.38], [1.238, 6.05, 13.461], [3.555, 4.084, 8.134], [7.453, 1.106, 10.544], [4.449, 7.133, 12.296], [2.347, 1.417, 12.044], [1.297, 1.176, 10.826], [6.264, 4.364, 6.375], [4.599, 5.558, 11.824], [9.614, 10.448, 9.606], [9.871, 5.46, 10.175], [4.898, 4.13, 9.048], [10.257, 1.233, 11.488], [6.743, 2.852, 5.926], [3.355, 4.049, 6.508], [8.802, 3.087, 10.942], [0.94, 9.397, 7.758], [4.732, 4.597, 5.82], [8.635, 9.6, 5.907], [7.667, 8.694, 9.733], [3.783, 9.425, 20.596], [7.876, 0.787, 18.741], [9.887, 6.68, 15.913], [5.245, 4.258, 18.652], [9.71, 2.455, 15.885], [6.552, 0.679, 22.356], [1.254, 9.423, 20.39], [0.012, 2.425, 21.978], [6.552, 7.681, 22.367], [2.341, 3.881, 18.739], [6.552, 4.174, 22.362], [4.109, 4.179, 22.404], [9.586, 0.028, 13.348], [4.109, 7.673, 22.407], [3.788, 2.427, 20.591], [-0.43, 4.296, 16.591], [7.527, 7.746, 18.824], [7.769, 2.05, 16.275], [4.666, 6.014, 16.866], [3.511, 7.615, 14.766], [5.257, 2.426, 21.985], [9.031, 9.425, 20.599], [3.717, 4.294, 17.275], [9.921, 10.007, 17.585], [6.483, 2.555, 18.196], [4.11, 0.678, 22.407], [6.503, 5.934, 20.407], [5.256, 9.425, 21.988], [5.014, 7.899, 18.383], [1.011, 3.353, 14.64], [3.982, 1.02, 16.653], [0.007, 5.926, 21.981], [6.283, 9.411, 18.326], [0.746, 8.727, 18.438], [-0.329, 7.153, 18.5], [2.669, 7.676, 20.876], [5.252, 5.926, 21.988], [7.89, 4.233, 18.67], [5.576, 0.746, 15.416], [7.916, 7.677, 20.889], [7.522, 6.233, 16.833], [6.502, 9.427, 20.403], [6.097, 6.19, 18.335], [3.786, 5.928, 20.588], [9.364, 4.179, 22.409], [4.983, 2.829, 16.697], [1.305, 7.679, 22.354], [4.305, 9.499, 16.555], [9.032, 5.929, 20.595], [9.166, 5.66, 17.791], [3.343, 7.706, 16.842], [2.468, 0.816, 18.632], [2.672, 4.177, 20.873], [9.516, 9.382, 15.049], [5.42, 9.213, 14.018], [1.259, 2.428, 20.39], [2.491, 7.746, 18.712], [1.306, 4.173, 22.347], [0.803, 5.427, 15.282], [2.674, 0.676, 20.873], [7.92, 4.178, 20.888], [9.365, 0.677, 22.407], [9.035, 2.429, 20.595], [0.011, 9.423, 21.98], [-0.224, 2.063, 18.016], [7.922, 0.677, 20.885], [1.305, 0.674, 22.344], [2.263, 5.692, 16.475], [8.284, 7.857, 15.59], [1.256, 5.932, 20.394], [9.363, 7.674, 22.411], [6.508, 2.432, 20.401], [7.417, 7.018, 14.102], [1.502, 2.292, 18.443], [2.389, 2.514, 16.694], [6.988, 1.207, 15.196], [9.517, 2.139, 13.843], [0.23, 9.911, 16.107], [6.876, 9.111, 16.378], [5.914, 4.984, 12.623], [9.33, 0.754, 18.192], [5.565, 9.663, 15.572], [7.45, 0.429, 13.852], [1.483, 8.873, 16.566], [1.745, 1.945, 15.311], [0.517, 0.97, 15.707], [5.354, 0.814, 18.238], [7.376, 5.928, 12.766], [0.574, 3.99, 12.068], [0.206, 3.004, 13.349]]}, "run_times": ["melt and quench of 2 cells with the learned potential PET-MAD, 64 runs (162 atoms): 2,275 to 5,627 s each on 4 vCPUs (AMD EPYC, Intel Xeon).", "r²SCAN relaxation, 128 runs (162 atoms): 109 to 960 s each on 16 vCPUs (AMD EPYC, Intel Xeon).", "HSE06 single point, 4 runs (162 atoms): 334 to 816 s each on 16 vCPUs (AMD EPYC, Intel Xeon)."]}